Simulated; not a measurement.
{"property": "binding of a point defect to a dislocation", "host": "GaAs", "host_structure": "zinc-blende", "dislocation": "90° Shockley partial", "burgers_vector": "1/6⟨112⟩, 2.31 Å long", "line": "⟨110⟩", "glide_plane": "{111}", "core": "As core", "form": "glide set, with the double-period reconstruction", "defect": "O in place of As", "series": ["Substitutes for As, and its vacancy, at the 90° Shockley partial (As core; double period) in GaAs, by defect", "O in place of As at the dislocations of GaAs, by dislocation"], "definition": "The defect's energy in the perfect crystal less that at its best place found at the core, each over the same cell without it, so that a positive value means attraction. The defect is defined by the atoms added and removed, and may take any shape. The main value has the Fermi level at the middle of each method's own gap, and on each side the charge that HSE06 makes stable there, among those found. The cores' own bands keep their filling.", "cell": "A periodic cell of 576 atoms, 16.0 Å long along the line, has two straight dislocations of opposite sign, joined by a ribbon of intrinsic stacking fault. Each lies 20 Å from the nearest other, and the cell was strained to cancel its mean stress, except along the line. The two cores are chemically unlike, and can carry opposite charges, which shifts each one's electrostatic potential. One dislocation takes the defect.", "method": "Plane-wave PAW DFT in our DFT code, at 0 K, with no vibrations or spin–orbit coupling. Every run has a cutoff of 330 eV (the middle of its fade, and below the program's default for many elements), with our DFT code's larger frozen core for As, and Gaussian smearing of 0.01 eV. r²SCAN relaxed the structures, at its own lattice. The values in HSE06 and a dielectric-dependent r²SCAN hybrid (8.6% exact exchange, which is 1/ε∞ in r²SCAN) are single points on those. Each supercell's energy follows our DFT code's search for lower electronic states, magnetic ones included. The reference is a perfect supercell of 576 atoms with the same length along the line. Forces are under 0.02 eV/Å, at the k-point (¼, ¼, ¼). Charged cells have Kumagai and Oba's correction, with r²SCAN's static permittivity (a mean of 13.7), and the two cells are aligned by the potential at the atoms farthest from the cores. A charge counts only where our own test finds its carriers bound to the defect, and not spread through the cell or along a core. A carrier that only a hybrid's own relaxation would trap is missed.", "search": "At the core the learned potential PET-MAD made 64 relaxations, from unlike sites and from random leaps. At each charge of the main search another learned potential relaxed 44 starts. DFT relaxed 27 structures: the lowest of those and some sites picked for their strain or bonding, and at other charges its own lowest and some with a bond opened. The perfect crystal was searched likewise, with 12 in DFT.", "known_errors": "This kind of calculation missed its small check against measurements. In Si, r²SCAN binds neutral O 44% and neutral B 90% more strongly than measured, and neutral Au 53% more weakly, though measurements average over sites. A weaker check of sites, mostly against images of nitride alloys, passed with 9 of 10: in eight cases in GaN, AlN and diamond (four from one experiment) r²SCAN puts the solute on the observed side of the core, as its size alone would, and in GaN it picks the dislocation that gathers more Al, but not the one that gathers more Mg. Binding energies in other hosts, and the charge levels, are unchecked. In 15 repeats, a cell with 1.8 times the atoms changed r²SCAN's binding by 0.025 eV (3%) on average, and by up to 0.08 eV (20%) for a charged dopant in GaAs. In 5, a longer line changed it by 0.016 eV (1%) on average. In 29 random cases, two searches from different seeds, one twice as wide and neither with exchanges of atoms, gave main values within 0.05 eV in 25. For a vacancy and an interstitial in SiC they differed by 0.6 and 0.7 eV (19 and 66%). In 6 cases the energy at some charge differed by over 0.1 eV, so the other charges and the levels are less sure. On 67 bindings in 14 semiconductors, r²SCAN in VASP differed by 0.024 eV (2%) on average, and at most by 0.18 eV (43%), for Cu in InP. That leaves out five in which VASP ended in another spin state, and those in which it gave no value. In 58 tests of r²SCAN, PBEsol and RPBE on small cells, these settings gave forces within 0.5% of those at 600 eV with the default cores.", "doubts": ["A charged defect's binding here includes the electrostatic potential of a charged line, which depends on the distance to the other core, and in a real crystal on its screening."], "charge": {"at_the_core": -1, "in_the_perfect_crystal": 1}, "binding_energy_eV": {"r²SCAN": 2.09, "HSE06": 2.02, "dielectric-dependent r²SCAN hybrid": 2.13}, "agreement": "All find attraction. They span 0.11 eV, or 5% of their mean size.", "by_charge": {"+1": {"r²SCAN at the core": "3 Ga at 1.95–2.00 Å, 0.0 μB, and metastable, as freeing carriers to a band gains 0.42 eV", "r²SCAN in the perfect crystal": "3 Ga at 2.01–2.02 Å, 0.0 μB"}, "0": {"r²SCAN at the core": "3 Ga at 1.95–1.99 Å, 1.0 μB, and metastable, as freeing carriers to a band gains 0.98 eV", "r²SCAN in the perfect crystal": "3 Ga at 2.00 Å, 1.0 μB"}, "−1": {"r²SCAN at the core": "3 Ga at 1.93–2.01 Å, 0.0 μB", "r²SCAN in the perfect crystal": "3 Ga at 1.93–2.04 Å, 0.0 μB", "binding_eV": {"r²SCAN": 2.56, "HSE06": 2.58}}, "−2": {"r²SCAN at the core": "3 Ga at 1.95–2.01 Å, 1.0 μB, but not stable while the clean core is neutral, so the core itself may hold these carriers", "r²SCAN in the perfect crystal": "not calculated"}, "−3": {"r²SCAN at the core": "3 Ga at 1.95–2.00 Å, 0.0 μB, but not stable while the clean core is neutral, so the core itself may hold these carriers", "r²SCAN in the perfect crystal": "leaves electrons in a band"}}, "charge_levels": {"about": "Transitions between the charges that count, in eV above the perfect crystal's valence edge, so with no shallow, hydrogen-like ones. HSE06 has only the charges that r²SCAN makes stable in or near its gap, at the core or in the crystal. The core's are given only within the window in which the clean core stays neutral, as judged by the clean array's bands and by opening a bond to trap two carriers. Here it's narrowed by a deeper trap, which separate runs found by relaxing a guest's charged form without the guest.", "r²SCAN": {"crystal's_gap": 0.96, "in_the_perfect_crystal": {"+1/−1": 0.71}, "window": [0.2, 0.51], "at_the_core": "none found", "binding_eV_with_the_Fermi_level_at_the_window's_ends": [1.54, 2.16]}, "HSE06": {"crystal's_gap": 1.36, "in_the_perfect_crystal": {"+1/−1": 0.96}, "window": [0.25, 0.78], "at_the_core": "none found", "binding_eV_with_the_Fermi_level_at_the_window's_ends": [1.16, 2.22]}}, "by_place": {"about": "r²SCAN's binding at each unlike place that it relaxed, with the charge +1 there and in the perfect crystal. It leaves out 4 where the defect didn't hold that charge or the other dislocation changed, which may be lower.", "columns": ["x from the core's middle (Å)", "y", "the clean site's volume (% over the crystal's)", "nearest atoms", "binding (eV)"], "rows": [[-1.9, -4.0, -6.0, "3 Ga at 1.95–2.00 Å", 0.72], [-9.6, 9.4, 0.2, "3 Ga at 2.01–2.02 Å", 0.0, "between the dislocations"], [0.8, 2.7, 6.9, "3 Ga at 1.95–2.07 Å", -0.09]]}, "structures_in_r²SCAN": {"about": "Of the main states. Atoms are given in Å from the guest, with z along the line, and at the core y normal to {111}. The crystal's nearest neighbours are 2.45 Å apart. A Löwdin charge depends on its basis, and suits only a comparison of the two places.", "clean_core": {"period_ang": 8.02, "in_8.02_ang_of_line": {"rings_of_3_4_5_or_7_atoms": {"5": 4, "7": 8}, "atoms_without_their_four_usual_neighbours": {"As bonded to 1 As and 3 Ga": 4}}, "shortest_and_longest_bonds_ang": {"Ga–As": [2.39, 2.58], "As–As": [2.51, 2.51]}, "least_and_greatest_bond_angle_deg": [94, 133]}, "at_the_core": {"ang_from_the_core's_middle": 3.8, "side": "the extra half-plane's (compressed)", "clean_site's_Voronoi_volume_percent_over_the_crystal's": -2.0, "clean_site's_neighbours": {"Ga": 4}, "electron's_potential_energy_at_the_clean_site_over_the_far_atoms'_eV": -0.25, "nearest_atoms": "3 Ga at 1.93–2.01 Å", "ang_off_its_site": 0.61, "host_atoms_that_moved_over_0.3_bonds": 3, "Lowdin_charge_e": -0.69, "moment_added_to_the_cell_muB": 0.0, "charge_correction_eV": 0.04, "atoms": ["O 0.00 0.00 0.00", "Ga 0.55 0.93 1.60", "Ga -0.08 -1.95 0.02", "Ga -0.21 0.88 -1.80", "As -2.79 0.28 -1.68", "As 2.60 0.32 -2.08", "As 2.91 0.31 1.90", "As -0.64 0.17 3.59", "As 0.95 -2.93 -2.00", "As 0.97 -2.98 1.99", "As -2.30 -2.94 0.16", "As 0.07 3.43 1.89", "As -0.02 3.42 -1.95", "As -2.99 0.17 2.58", "Ga -3.88 1.15 0.30", "Ga 3.92 1.14 -0.15", "Ga 3.20 -2.06 -2.03", "Ga 3.23 -2.13 1.99", "Ga -3.35 -2.12 -1.86", "As -0.53 0.15 -4.35"]}, "in_the_perfect_crystal": {"nearest_atoms": "3 Ga at 2.01–2.02 Å", "ang_off_its_site": 0.49, "host_atoms_that_moved_over_0.3_bonds": 0, "Lowdin_charge_e": -0.67, "moment_added_to_the_cell_muB": 0.0, "charge_correction_eV": 0.06, "atoms": ["O 0.00 0.00 0.00", "Ga 0.32 -1.99 0.00", "Ga -0.67 0.81 -1.72", "Ga -0.67 0.81 1.72", "Ga 3.19 1.13 0.00", "As -3.02 0.13 1.97", "As -3.02 0.13 -1.97", "As -1.88 -3.07 0.00", "As -0.66 3.31 1.93", "As -0.66 3.31 -1.93", "As 1.56 -2.99 1.94", "As 1.56 -2.99 -1.94", "As 0.45 0.15 3.88", "As 0.45 0.15 -3.88", "Ga -4.21 0.97 0.00", "Ga -3.05 -2.31 2.01", "Ga -3.05 -2.31 -2.01"]}}, "run_times": ["r²SCAN relaxation of the host alone in the dipole's cell, with a search for lower electronic states, in our DFT code (576 atoms): 49 s on one H100.", "a search of a defect's sites and shapes, with the learned potential PET-MAD, 2 runs (576 atoms): 295 to 453 s each on 16 vCPUs (AMD EPYC).", "r²SCAN relaxation of the defect in the dipole's cell, with a search for lower electronic states, in our DFT code, 12 runs (576 atoms): 46 to 122 s each on one H200.", "r²SCAN relaxation of the defect in the dipole's cell, with a search for lower electronic states, in our DFT code, 15 runs (576 atoms): 48 to 85 s each on one H100.", "relaxations with a learned potential, and not DFT, 9 runs (576 atoms): 5 to 14 s each on one shared H100.", "r²SCAN relaxation of the host after the guest has left, in the dipole's cell, with a search for lower electronic states, in our DFT code, 5 runs (576 atoms): 70 to 95 s each on one H100.", "r²SCAN relaxation of the host after the guest has left, in the dipole's cell, with a search for lower electronic states, in our DFT code (576 atoms): 65 s on one H200.", "HSE06 single point of the defect in the dipole's cell, with a search for lower electronic states, in our DFT code, 2 runs (576 atoms): 98 to 100 s each on one H200.", "HSE06 single point of the host alone in the dipole's cell, with a search for lower electronic states, in our DFT code (576 atoms): 87 s on one H200.", "HSE06 single point of the defect in the dipole's cell, with a search for lower electronic states, in our DFT code, 2 runs (576 atoms): 109 to 112 s each on one H100.", "r²SCAN relaxation of carriers that the clean core traps, in the dipole's cell, with a search for lower electronic states, in our DFT code, 2 runs (576 atoms): 57 to 72 s each on one H200.", "HSE06 single point of carriers that the clean core traps, in the dipole's cell, with a search for lower electronic states, in our DFT code (576 atoms): 92 s on one H200.", "dielectric-dependent r²SCAN hybrid single point of the defect in the dipole's cell, with a search for lower electronic states, in our DFT code (576 atoms): 122 s on one H200.", "dielectric-dependent r²SCAN hybrid single point of the host alone in the dipole's cell, with a search for lower electronic states, in our DFT code (576 atoms): 120 s on one H200.", "r²SCAN relaxation of the host alone in the perfect supercell, with a search for lower electronic states, in our DFT code (576 atoms): 41 s on one H100.", "r²SCAN relaxation of the defect in the perfect supercell, with a search for lower electronic states, in our DFT code, 6 runs (576 atoms): 46 to 66 s each on one H100.", "r²SCAN relaxation of the defect in the perfect supercell, with a search for lower electronic states, in our DFT code, 6 runs (576 atoms): 40 to 101 s each on one H200.", "HSE06 single point of the defect in the perfect supercell, with a search for lower electronic states, in our DFT code (576 atoms): 98 s on one H200.", "HSE06 single point of the host alone in the perfect supercell, with a search for lower electronic states, in our DFT code (576 atoms): 87 s on one H200.", "HSE06 single point of the defect in the perfect supercell, with a search for lower electronic states, in our DFT code (576 atoms): 108 s on one H100.", "dielectric-dependent r²SCAN hybrid single point of the defect in the perfect supercell, with a search for lower electronic states, in our DFT code (576 atoms): 125 s on one H100.", "dielectric-dependent r²SCAN hybrid single point of the host alone in the perfect supercell, with a search for lower electronic states, in our DFT code (576 atoms): 114 s on one H200."]}